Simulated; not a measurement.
{"material": "amorphous SiO₂/largely crystalline HfO₂ with an oxide layer of 75% Zr and 25% Nd", "family": "dipole layers between amorphous silica and largely crystalline hafnia", "design": {"dopant": "Zr", "codopant": "Nd", "share": 25}, "added_cations_1e14_per_cm2": {"Nd": 1.81, "Zr": 5.44}, "method": "Learned potentials made this structure. NEP89 quenched the two films, and PET-MAD relaxed them, and then, with every mass set to 25 u, melted the middle of the stack at 5000 K, held it at 3200 K for 4.5 ps, cooled it to 1400 K in 9 ps and then to 100 K, and relaxed it. r²SCAN in our DFT code at 500 eV (PAW, Γ point, dipole correction) then relaxed it for up to 12 steps, towards 0.12 eV/Å. Atoms tagged 0 stayed where the potentials put them, and those tagged 2 moved as one body. The undoped stacks' and crystalline oxides' values were calculated beforehand in our DFT code, with the same PAW files. A threshold shift is the vacuum step of a blank, which is the same stack with a layer of HfO₂, less this stack's. The learned potential is poor for open 4f shells, so it melted La in place of Nd, and only the DFT relaxation tells the two apart. There Nd is trivalent, with its 4f electrons held in the core, so their levels are left out of the gap.", "check_against_measurements": "This method missed its check: for six elements, differences between mean shifts were 0.32 V off, where 0.25 was allowed and predicting no change gives 0.44. That supports a large change's direction, and not its size. The other quantities are unchecked. No measured shift was compared for Nd. No measured shift was compared for Zr.", "limits": "There is no silicon channel, gate metal or fixed charge, and the layer was put at the interface by hand. The potentials have no explicit long-range electrostatics. PET-MAD's energies favour large dipoles more than r²SCAN's do, so it probably exaggerates differences between layers. The slab's free faces can set its gap. The melt's height is fixed by an assumed volume for each oxide, which the added thickness mostly repeats.", "note": "This is one small glass. Its step scatters from glass to glass by 0.6 to 1.2 V, depending on the layer, so only the mean of many is a prediction. A state's shares are as our DFT code divides it among the atoms, and another division would give other shares.", "caution": "Some of these results are doubtful; see the notes after them.", "zero_of_the_shifts": "The blank only adds HfO₂ to HfO₂, which should shift nothing, yet its vacuum step lies 0.26 ± 0.05 V from that of the stack with no layer, for an unknown cause. So the zero of these shifts is unsure by about that much, and those from the blank were mostly more negative than the measured ones. This layer's mean shift is negative from the blank and positive from the stack with no layer, so the calculation doesn't show which way it moves a threshold.", "threshold_shift_of_all_cells_V": {"mean": -0.208, "standard_error": 0.073, "cells": 128, "mean_from_the_stack_with_no_layer": 0.056}, "r2SCAN": {"vacuum_step_hafnia_less_silica_eV": -1.721, "slab_gap_eV": 4.513, "highest_filled_state_shares": {"Si": 0.05, "O": 0.95, "Hf": 0.0, "Nd": 0.0, "Zr": 0.0}, "lowest_empty_state_shares": {"Si": 0.0, "O": 0.4, "Hf": 0.51, "Nd": 0.0, "Zr": 0.08}, "threshold_shift_V": 0.105, "largest_force_left_eV_per_angstrom": 0.077, "dopants": {"Nd": {"effective_coordination_number": 4.91, "oxygen_bond_angstrom": 2.366, "share_of_its_oxygens_on_Si": 0.3, "share_of_its_oxygens_on_Hf": 0.7}, "Zr": {"effective_coordination_number": 5.2, "oxygen_bond_angstrom": 2.063, "share_of_its_oxygens_on_Si": 0.24, "share_of_its_oxygens_on_Hf": 0.6}}, "Si_O_Si_bridges": 43, "oxygens_on_one_Si": 10, "O_O_bonds": 0}, "structure_from_the_learned_potentials": {"cell_angstrom": [10.5, 10.5, 29.0], "elements": "Si O Si O O O O O O Si O O O O Si Si O Si O Si O O O O Si O Si Si O O Si O O Si Si Si O O O Si O Si O O O Si Si Si Si O O O O O O O O O O O Si Si O O Si O O Si O O O O Hf O O O O O O O O O O O Hf Hf Hf O Hf O O O O O Hf Hf O O Hf O Hf O O O Hf O O O O Hf Hf O O Hf O O O O Hf Hf O O Hf Hf O O Hf O O Hf O O O Hf Hf O O O Hf O Hf O Hf O O Nd O Zr O O O O O Zr Zr O O O O O Zr Zr O O Zr Nd O", "tags": "11101010110010101110000110000110000010011010110111100110111000100001110011112122211211121222111221212222121122212221211121121112211112211221222211111111111111111111111", "positions_angstrom": [[2.205, 10.138, 15.598], [10.056, 0.831, 9.69], [2.22, 9.482, 11.059], [9.895, 1.526, 6.024], [2.098, 1.072, 14.806], [2.95, 8.216, 5.301], [4.158, 2.234, 12.618], [3.954, 6.67, 8.726], [9.287, 1.699, 11.93], [7.502, 3.69, 13.991], [7.539, 0.433, 5.255], [5.524, 9.154, 5.226], [2.658, 4.392, 14.398], [8.316, 4.594, 7.667], [6.32, 9.727, 10.752], [4.426, 3.384, 8.549], [4.276, 2.693, 10.057], [7.315, 4.363, 8.928], [1.306, 2.052, 10.647], [0.412, 2.685, 6.566], [1.203, 8.597, 7.213], [1.874, 0.763, 8.191], [1.94, 2.366, 6.15], [7.676, 5.63, 9.941], [8.705, 5.753, 11.252], [10.326, 4.081, 6.001], [7.068, 9.426, 5.696], [8.041, 10.284, 8.296], [0.317, 2.795, 8.195], [5.31, 8.689, 9.98], [0.08, 1.037, 11.207], [9.375, 7.399, 7.247], [2.1, 6.208, 6.796], [9.219, 7.242, 5.629], [4.06, 9.236, 5.956], [2.875, 1.327, 7.001], [9.005, 4.328, 14.183], [3.12, 4.274, 8.221], [8.546, 5.795, 5.304], [8.315, 2.938, 11.366], [6.79, 9.14, 12.168], [1.636, 7.568, 6.023], [7.93, 6.475, 12.469], [5.764, 4.244, 8.196], [7.611, 3.029, 9.879], [4.311, 1.492, 11.2], [8.265, 1.59, 6.132], [4.098, 8.304, 8.975], [0.873, 7.128, 10.46], [0.818, 10.174, 11.661], [7.62, 9.981, 9.806], [0.289, 7.352, 5.096], [3.415, 0.221, 5.957], [10.137, 6.502, 11.241], [3.286, 0.173, 11.366], [9.588, 9.929, 7.96], [9.257, 4.237, 11.442], [5.711, 0.717, 10.945], [7.67, 2.372, 14.956], [7.849, 1.303, 7.711], [10.303, 8.498, 8.01], [2.657, 5.803, 8.27], [1.57, 6.046, 9.468], [7.112, 9.356, 7.328], [8.732, 4.411, 6.123], [4.313, 8.902, 7.507], [8.168, 8.371, 5.095], [0.852, 1.624, 9.109], [2.75, 9.014, 9.567], [0.111, 8.226, 9.548], [4.19, 2.051, 7.647], [7.878, 3.098, 5.63], [4.204, 4.762, 18.468], [9.59, 0.526, 18.379], [0.22, 3.844, 16.645], [0.549, 6.553, 15.696], [0.728, 4.246, 23.904], [5.898, 3.466, 18.194], [4.229, 4.247, 23.904], [0.729, 9.496, 23.905], [9.481, 1.837, 21.895], [4.232, 8.48, 19.927], [9.522, 5.679, 18.219], [7.729, 9.494, 23.904], [0.791, 9.911, 18.668], [0.919, 4.656, 18.391], [6.018, 7.444, 19.744], [4.23, 9.495, 23.904], [2.476, 7.33, 19.773], [5.98, 9.812, 22.085], [5.978, 1.839, 21.895], [9.48, 9.812, 22.084], [4.246, 5.968, 20.137], [7.747, 0.4, 16.549], [10.223, 8.398, 15.769], [2.478, 8.345, 23.475], [4.226, 7.055, 23.842], [7.796, 5.979, 20.249], [9.48, 3.095, 23.477], [7.855, 8.441, 19.779], [4.23, 5.68, 22.374], [7.731, 4.246, 23.905], [7.732, 7.053, 23.845], [4.231, 1.805, 23.851], [9.523, 7.234, 19.684], [2.479, 4.564, 22.086], [5.941, 8.809, 18.121], [2.406, 8.67, 18.235], [9.48, 4.559, 22.082], [5.98, 3.095, 23.478], [9.48, 8.344, 23.476], [3.626, 9.964, 16.341], [0.729, 7.053, 23.849], [4.231, 0.433, 22.379], [2.474, 7.091, 21.891], [5.884, 7.538, 14.67], [0.73, 1.804, 23.85], [0.658, 8.432, 20.059], [2.481, 2.109, 19.782], [9.48, 5.256, 15.836], [2.481, 1.842, 21.896], [4.831, 2.316, 15.703], [9.338, 1.978, 19.782], [2.479, 3.097, 23.479], [4.225, 0.703, 20.199], [0.757, 5.9, 20.176], [4.116, 9.908, 18.367], [5.981, 4.562, 22.086], [5.98, 7.088, 21.893], [5.861, 2.115, 19.868], [2.452, 6.011, 18.191], [0.541, 3.158, 19.668], [4.217, 3.275, 20.067], [7.731, 0.43, 22.377], [0.729, 5.682, 22.375], [8.545, 2.726, 17.96], [5.836, 0.862, 18.201], [7.729, 1.803, 23.847], [0.731, 0.432, 22.378], [2.42, 0.722, 18.374], [7.732, 5.679, 22.375], [9.483, 7.088, 21.893], [5.979, 8.345, 23.474], [2.48, 9.816, 22.087], [1.879, 7.903, 11.538], [9.761, 1.67, 16.088], [1.735, 8.739, 14.872], [3.401, 2.604, 14.379], [7.658, 3.233, 20.216], [0.742, 10.207, 16.499], [7.63, 0.658, 20.144], [7.671, 4.648, 16.595], [9.136, 9.142, 14.328], [7.7, 4.598, 18.683], [7.622, 10.011, 18.366], [6.164, 6.058, 18.251], [6.309, 4.683, 14.436], [0.734, 0.716, 20.295], [2.619, 3.492, 18.193], [8.393, 7.006, 15.575], [6.275, 6.054, 15.935], [7.549, 8.037, 13.637], [9.703, 8.487, 17.826], [7.182, 3.126, 12.501], [6.524, 2.135, 16.624], [2.824, 6.474, 15.11], [4.413, 5.505, 16.485]]}, "structure_after_r2SCAN": {"cell_angstrom": [10.5, 10.5, 29.0], "elements": "Si O Si O O O O O O Si O O O O Si Si O Si O Si O O O O Si O Si Si O O Si O O Si Si Si O O O Si O Si O O O Si Si Si Si O O O O O O O O O O O Si Si O O Si O O Si O O O O Hf O O O O O O O O O O O Hf Hf Hf O Hf O O O O O Hf Hf O O Hf O Hf O O O Hf O O O O Hf Hf O O Hf O O O O Hf Hf O O Hf Hf O O Hf O O Hf O O O Hf Hf O O O Hf O Hf O Hf O O Nd O Zr O O O O O Zr Zr O O O O O Zr Zr O O Zr Nd O", "tags": "11101010110010101110000110000110000010011010110111100110111000100001110011112122211211121222111221212222121122212221211121121112211112211221222211111111111111111111111", "positions_angstrom": [[1.721, 9.765, 15.503], [10.03, 0.841, 9.655], [2.159, 9.433, 11.022], [9.895, 1.526, 6.024], [1.679, 0.63, 14.602], [2.95, 8.216, 5.301], [4.014, 2.144, 12.614], [3.954, 6.67, 8.726], [9.23, 1.632, 11.906], [7.07, 3.336, 13.879], [7.539, 0.433, 5.255], [5.524, 9.154, 5.226], [2.078, 3.962, 14.322], [8.316, 4.594, 7.667], [6.279, 9.706, 10.731], [4.426, 3.384, 8.549], [4.25, 2.684, 10.058], [7.31, 4.338, 8.909], [1.271, 2.03, 10.666], [0.412, 2.685, 6.566], [1.203, 8.597, 7.213], [1.874, 0.763, 8.191], [1.94, 2.366, 6.15], [7.641, 5.584, 9.945], [8.634, 5.688, 11.272], [10.326, 4.081, 6.001], [7.068, 9.426, 5.696], [8.041, 10.284, 8.296], [0.317, 2.795, 8.195], [5.287, 8.665, 9.96], [0.031, 1.006, 11.178], [9.375, 7.399, 7.247], [2.1, 6.208, 6.796], [9.219, 7.242, 5.629], [4.06, 9.236, 5.956], [2.875, 1.327, 7.001], [8.575, 3.923, 14.152], [3.12, 4.274, 8.221], [8.546, 5.795, 5.304], [8.225, 2.846, 11.334], [6.662, 9.081, 12.16], [1.636, 7.568, 6.023], [7.842, 6.41, 12.474], [5.764, 4.244, 8.196], [7.629, 2.987, 9.811], [4.248, 1.456, 11.179], [8.265, 1.59, 6.132], [4.078, 8.292, 8.962], [0.81, 7.074, 10.45], [0.759, 10.132, 11.615], [7.598, 9.972, 9.808], [0.289, 7.352, 5.096], [3.415, 0.221, 5.957], [10.093, 6.396, 11.224], [3.228, 0.117, 11.326], [9.588, 9.929, 7.96], [9.114, 4.166, 11.545], [5.645, 0.683, 10.918], [7.111, 2.002, 14.835], [7.849, 1.303, 7.711], [10.303, 8.498, 8.01], [2.657, 5.803, 8.27], [1.549, 6.027, 9.452], [7.112, 9.356, 7.328], [8.732, 4.411, 6.123], [4.313, 8.902, 7.507], [8.168, 8.371, 5.095], [0.848, 1.627, 9.108], [2.707, 8.956, 9.544], [0.058, 8.189, 9.553], [4.19, 2.051, 7.647], [7.878, 3.098, 5.63], [3.654, 4.407, 18.348], [9.036, 0.143, 18.25], [-0.4, 3.366, 16.622], [0.076, 6.1, 15.733], [0.16, 3.865, 23.809], [5.335, 3.122, 18.121], [3.662, 3.865, 23.809], [0.162, 9.114, 23.81], [8.914, 1.456, 21.8], [3.686, 8.098, 19.85], [8.961, 5.288, 18.14], [7.162, 9.113, 23.809], [0.252, 9.544, 18.596], [0.37, 4.272, 18.292], [5.481, 7.07, 19.645], [3.663, 9.114, 23.809], [1.933, 6.951, 19.674], [5.413, 9.431, 21.99], [5.41, 1.458, 21.8], [8.913, 9.43, 21.989], [3.69, 5.585, 20.031], [7.136, 0.03, 16.443], [9.789, 7.992, 15.767], [1.911, 7.963, 23.38], [3.659, 6.674, 23.747], [7.232, 5.615, 20.16], [8.913, 2.714, 23.382], [7.329, 8.07, 19.627], [3.662, 5.299, 22.279], [7.164, 3.864, 23.81], [7.164, 6.672, 23.75], [3.664, 1.424, 23.756], [8.989, 6.861, 19.595], [1.912, 4.183, 21.991], [5.38, 8.449, 18.042], [1.865, 8.313, 18.169], [8.913, 4.178, 21.987], [5.412, 2.713, 23.383], [8.913, 7.963, 23.381], [3.12, 9.627, 16.291], [0.162, 6.672, 23.754], [3.664, 0.052, 22.284], [1.906, 6.709, 21.796], [5.509, 7.27, 14.568], [0.163, 1.423, 23.755], [0.119, 8.06, 20.0], [1.916, 1.753, 19.697], [8.966, 4.86, 15.799], [1.914, 1.461, 21.801], [4.26, 2.051, 15.69], [8.765, 1.598, 19.678], [1.912, 2.715, 23.384], [3.672, 0.338, 20.118], [0.219, 5.514, 20.068], [3.57, 9.548, 18.305], [5.414, 4.181, 21.991], [5.413, 6.707, 21.798], [5.296, 1.764, 19.782], [1.914, 5.649, 18.054], [-0.039, 2.781, 19.559], [3.652, 2.913, 19.974], [7.164, 0.049, 22.282], [0.162, 5.3, 22.28], [7.889, 2.291, 17.851], [5.28, 0.516, 18.12], [7.162, 1.422, 23.752], [0.164, 0.051, 22.283], [1.872, 0.366, 18.311], [7.164, 5.298, 22.28], [8.916, 6.706, 21.798], [5.412, 7.964, 23.379], [1.913, 9.435, 21.992], [1.805, 7.867, 11.523], [9.145, 1.202, 16.02], [1.273, 8.306, 14.868], [2.936, 2.24, 14.259], [7.111, 2.875, 20.124], [0.265, 9.884, 16.406], [7.075, 0.283, 20.061], [7.116, 4.274, 16.494], [8.71, 8.978, 14.471], [7.126, 4.237, 18.585], [7.02, 9.675, 18.268], [5.622, 5.709, 18.148], [5.902, 4.393, 14.244], [0.152, 0.347, 20.205], [2.069, 3.131, 18.111], [7.97, 6.663, 15.508], [5.79, 5.726, 15.77], [7.202, 7.879, 13.641], [9.284, 8.079, 17.761], [6.961, 2.862, 12.336], [5.99, 1.808, 16.536], [2.25, 6.026, 15.094], [3.931, 5.169, 16.349]]}, "notes_on_the_results": {"known_limit": "Where our DFT code holds a lanthanide's 4f shell in the core, it uses pslibrary's PAW files with an added f projector. That projector was set by agreement with VASP, so a repeat in VASP isn't wholly independent. "}, "run_times": ["melt and quench of 2 cells with the learned potential PET-MAD, 64 runs (167 atoms): 2,151 to 5,577 s each on 4 vCPUs (AMD EPYC, Intel Xeon).", "r²SCAN relaxation in our DFT code, 128 runs (167 atoms): 138 to 775 s each on 16 vCPUs (AMD EPYC, Intel Xeon).", "HSE06 single point in our DFT code, 4 runs (167 atoms): 468 to 963 s each on 16 vCPUs (AMD EPYC, Intel Xeon)."]}